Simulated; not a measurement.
{"material": "amorphous Si₅₅B₂₉H₁₁C₅ at 2.268 g/cm³", "nominal_atomic_percent": {"B": 29.0, "C": 5.0, "H": 11.0, "Si": 55.0}, "how_its_cells_were_made": "Learned potentials (NEPs) cooled 6 melts of about 109 atoms (starting temperature 2400 to 2500 K) at 5.2 to 5.5 K/ps, at the stated density. Of several coolings of each, the amorphous one of lowest energy was annealed by the learned potential PET-MAD. The amorphous ones were 6 from NEP89. VASP, in r²SCAN+rVV10 without spin, then relaxed each glass's atoms at 0 K. Springs hindered gas molecules from forming while it was hot. The density is an input. So fast a quench leaves far more dangling bonds than a real film has, and the composition may really crystallise or unmix.", "cell": "Number 6 of 6. One cell's values scatter about the glass's.", "atoms_in_the_cell": {"B": 32, "C": 6, "H": 12, "Si": 60}, "structure": {"method": "A learned potential's quench, last relaxed in r²SCAN+rVV10 by our DFT code.", "cubic_cell_side_angstrom": 11.57, "positions_angstrom": {"B": [[8.82, 9.58, 10.82], [6.31, 5.81, 6.54], [4.43, 3.95, 4.28], [3.28, 0.18, 10.02], [9.6, 7.13, 10.06], [6.45, 3.93, 6.5], [9.34, 5.32, 5.56], [2.57, 10.56, 0.98], [1.15, 9.89, 0.23], [6.01, 6.33, 4.89], [6.11, 3.34, 4.63], [3.15, 9.98, 9.81], [8.38, 6.23, 8.01], [5.0, 4.72, 7.03], [1.27, 0.07, 0.52], [3.78, 4.74, 5.73], [2.96, 0.51, 0.22], [7.8, 11.4, 8.13], [2.73, 9.26, 11.37], [1.79, 11.05, 9.32], [6.84, 2.16, 3.59], [5.9, 4.95, 3.74], [1.48, 9.53, 10.14], [4.87, 3.32, 5.93], [3.84, 10.64, 11.27], [4.71, 6.17, 6.05], [9.65, 4.13, 8.29], [0.6, 11.01, 10.59], [11.27, 7.73, 4.89], [4.45, 5.76, 4.38], [1.69, 0.81, 10.52], [10.75, 5.78, 10.1]], "C": [[7.08, 6.84, 7.4], [8.26, 6.57, 9.57], [9.47, 0.38, 8.16], [9.55, 5.37, 7.26], [9.81, 8.68, 9.99], [9.91, 4.4, 9.86]], "H": [[4.23, 7.18, 6.45], [0.36, 5.72, 10.33], [0.61, 0.66, 1.33], [11.0, 11.14, 10.36], [2.88, 10.39, 2.16], [0.99, 8.61, 9.57], [10.86, 8.91, 10.2], [3.04, 8.17, 0.14], [0.2, 9.27, 0.74], [6.36, 7.42, 4.54], [7.13, 2.7, 2.53], [4.66, 4.63, 8.18]], "Si": [[6.32, 4.77, 11.51], [9.35, 7.21, 4.75], [4.5, 1.51, 9.09], [10.4, 6.4, 0.7], [1.21, 11.05, 7.39], [5.82, 10.72, 11.4], [4.19, 1.57, 6.67], [9.08, 10.95, 5.1], [6.71, 5.76, 2.06], [5.27, 6.85, 10.97], [2.44, 9.19, 6.65], [7.58, 3.28, 8.03], [6.4, 9.97, 1.93], [3.98, 8.79, 8.39], [11.02, 4.32, 1.71], [10.54, 3.18, 11.12], [1.05, 2.65, 10.06], [1.82, 4.27, 1.76], [0.77, 3.15, 7.73], [9.77, 8.73, 8.04], [7.14, 10.5, 6.38], [0.17, 9.08, 3.54], [3.63, 9.46, 4.68], [5.71, 0.49, 3.1], [10.78, 6.63, 8.03], [6.72, 1.34, 11.32], [5.46, 7.77, 1.65], [0.8, 6.03, 4.47], [9.89, 0.78, 2.19], [6.7, 7.56, 9.15], [8.69, 7.08, 2.25], [5.12, 11.24, 5.3], [0.78, 7.51, 6.51], [6.8, 1.32, 8.97], [1.33, 1.42, 4.21], [4.83, 2.97, 11.23], [7.96, 8.26, 6.5], [3.9, 7.41, 3.34], [7.48, 4.88, 5.09], [9.84, 10.22, 3.02], [3.03, 2.87, 3.17], [7.13, 9.89, 9.63], [10.61, 2.18, 4.98], [2.62, 3.97, 11.16], [2.98, 6.66, 8.28], [1.95, 5.15, 6.59], [1.9, 1.47, 6.48], [10.47, 10.74, 7.07], [8.65, 1.44, 3.99], [9.04, 1.48, 0.15], [10.66, 4.41, 4.27], [3.16, 6.05, 10.41], [8.06, 4.76, 9.93], [9.95, 2.14, 7.41], [4.1, 1.57, 1.53], [0.44, 7.81, 1.62], [1.88, 10.66, 3.79], [2.05, 6.44, 2.49], [8.53, 9.3, 1.29], [9.1, 11.48, 9.94]]}}, "density": {"method": "It's an input.", "g_per_cm3": 2.27}, "pressure": {"method": "The static pressure at that density, in r²SCAN+rVV10 by our DFT code.", "known_error": "It was within 1.5 GPa of VASP's in 19 films. It depends on the quench, and isn't a prediction of a deposited film's stress.", "gpa": -0.5}, "thermal_conductivity": {"method": "Calculated by the harmonic theory of Allen and Feldman, in r²SCAN+rVV10 without spin, by our plane-wave PAW DFT code. That relaxed the cell's atoms again at its volume, to 0.003 eV/Å, and found its force constants by perturbation theory, at 500 eV and the k-point (¼, ¼, ¼). They were interpolated to 4×4×4 wavevectors. The long-ranged forces of the Born charges are left out in this cell, where the filled and empty levels at that k-point, which may be a defect's, lie within 0.5 eV, and the levels there are smeared by 0.05 eV. A mode's diffusivity sums its couplings to the others by the heat flux, and we gave that sum's delta function a Gaussian's standard deviation of 1.3 meV, which is four spacings of the lower half of the modes. The modes have Bose–Einstein statistics, and the structure is frozen at every temperature. Anharmonicity, the long free paths of sound waves, any electrons' heat and a film's interfaces are left out.", "known_error": "It failed its check, and can read far too low. For 17 films of silicon nitride, silicon and carbon at room temperature, it gave a median 0.7 of the measured value, and 0.4 to 1.0 for eight in ten. It told them apart no better than one constant does. Hydrogenated silicon came out at a third of the measured value, and a bulk diamond-like carbon at under a tenth. Three carbon films read 0.8 to 1.5 at room temperature, and 0.4 to 0.9 at 100 K.", "cautions": ["Some of these results are doubtful; see the notes after them."], "at_300_k_w_per_m_k": 0.627, "along_x_y_and_z_at_300_k_w_per_m_k": [0.583, 0.655, 0.642], "by_temperature_w_per_m_k": {"100 K": 0.368, "150 K": 0.488, "200 K": 0.558, "250 K": 0.6, "300 K": 0.627, "400 K": 0.657, "500 K": 0.672, "600 K": 0.681}, "notes_on_the_results": {"cautions": ["In this cell, halving or doubling the Gaussian changes the value at 100 K by 13%."]}}, "run_times": ["r²SCAN+rVV10 relaxation, perturbation theory and Allen–Feldman sums in our DFT code (110 atoms): 713 s on 16 vCPUs (AMD EPYC)."]}